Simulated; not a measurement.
{"formula": "VAgAu2", "space_group": "P4/mmm", "property": "optical response and colour of a metal", "method": {"name": "r²SCAN", "program": "dft", "known_error": "In our tests on 21 metals, its reflectance near 633 nm missed the measured one by 4 percentage points in the median, but by 19 to 28 in copper, TiN and AuAl₂, and in an earlier test by 38 in VN."}, "notes": ["The spectrum is that of independent particles, without local fields or spin–orbit coupling. The free electrons' damping isn't calculated, but taken as 0.1 eV. The transitions between bands are smeared by 0.1 eV, and their lifetimes, which would smooth peaks and dips, are left out.", "A reflectance is a flat surface's at normal incidence, and the colour is that of its mirror reflection in daylight. They and ε are means over polarisations. The film is free-standing and has that mean ε, and the sunlight is AM1.5G. The sphere is far smaller than the wavelength, and a value for a range is a mean over photon energy.", "r²SCAN puts the filled d bands of Ag and Au too high, so any transitions from them begin too low, in a true metal by some tenths of an eV. These are the figures of the magnetic order that is given, and can change much with that order. The plasma energy and colour can be far off if the moments are false.", "The lowest plasmon is taken as the first energy at which ε₁ rises through zero with an ε₂ under 2, or under 5 if that zero is sharp.", "The remaining notes are on the crystal's structure and ground state.", "r²SCAN can give a metal moments that are too large, or that the real one lacks, and can choose the wrong order."], "structure": {"cell": {"a": 2.898, "c": 7.974}, "sites": [["V", "1a", 0, 0, 0], ["Ag", "1b", 0, 0, 0.5], ["Au", "2h", 0.5, 0.5, 0.2362]], "relaxed_in": "r²SCAN", "starting_structure": "a calculated one from the Alexandria database"}, "values": {"unscreened_plasma_energy_of_free_electrons_eV": 4.6, "least_unscreened_plasma_energy_over_polarisations_eV": 3.86, "polarisation_of_plasmon_and_onset": "across c", "lowest_plasmon_eV": null, "interband_onset_eV": null, "reflectance_percent": {"450 nm": 60, "550 nm": 65, "633 nm": 65, "650 nm": 65}, "permittivity_at_633_nm": {"ε1": -9.0, "ε2": 23}, "interband_ε2": {"0.5 eV": 57, "0.75 eV": 49, "1 eV": 43, "1.25 eV": 38, "1.5 eV": 38, "2 eV": 22, "3 eV": 8.0, "5 eV": 5.4}, "plasmonic_quality_−ε1/ε2_at_633_nm": 0.4, "colour_CIELAB": {"L*": 84, "a*": -2, "b*": 4, "C*": 4}, "sunlight_absorbed_by_an_opaque_piece_percent": 35, "daylight_through_a_10_nm_film_percent": 21, "width_of_hyperbolic_range_eV": 0.0, "absorption_of_a_small_sphere_in_water_um2_per_um3": {"400 to 700 nm": 18, "700 to 1350 nm": 3.9}, "mean_interband_ε2_from_800_to_2500_nm": 44}, "ground_state": {"method": "r²SCAN", "program": "dft", "energy_above_hull_meV_per_atom": 1, "magnetic_order": "antiferromagnetic"}, "notes_on_the_results": {"notes": ["The free electrons' plasma energy is 4.60 eV (4.9 across c and 3.9 along c). The plasmon is given for light polarised across c, where the crystal conducts best. That polarisation's ε₁ first rises through zero at 9.47 eV, but with an ε₂ of 2.1 that is too damped to count as a plasmon. With such a loss a zero counts only if its width is under a fifth of its energy, and this one's width is 5.32 eV. That polarisation has no plasmon up to 24 eV.", "Up to 8 eV, the mean ε₂ of the transitions between bands has a local peak of 11 at 4.2 eV. For light polarised across c, the ε₂ of the transitions between bands is already over 1 at 0.3 eV, the lowest energy that is looked at, so no onset is given.", "At 633 nm, by axis, ε is −4.6 + 24i across c and −18 + 20i along c. Depending on the polarisation, it reflects 60% across c and 74% along c, a contrast of 13 points by the unrounded values.", "The absorption of a small sphere of it in water has no strong, clear peak between 0.5 and 5 eV, but rises to 97 μm² per μm³ by 5 eV. The sphere's plasmon needs ε₁ near −3.5 and a small ε₂.", "From 0.60 eV to 1.54 eV, ε₁ is negative for one polarisation and positive for another, and that is the widest of several such stretches. But to count as hyperbolic it has to be larger in size than ε₂ in both, and no such range is 0.05 eV wide. Within that stretch it comes nearest at 1.40 eV, where ε is −10 + 34i across c and 11 + 46i along c."]}, "run_times": {"this_property": ["r²SCAN single point with independent-particle optics (8 atoms, 648 k-points, 324-point k-mesh for the optics, 125 bands, k·p interpolation between the k-points, spin-polarised): 2.0 min on 4 vCPUs (Intel Xeon)."]}}